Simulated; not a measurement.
{"formula": "SrCrN2", "space_group": "Cmce", "property": "Bader charges", "method": {"name": "r²SCAN, with Bader's analysis of the density", "program": "our DFT code", "known_error": "In our tests on over 100 crystals, our DFT code's and VASP's mean charges of an element differed by 0.01 e in the median, and by about 0.3 e at most, in perchlorates, where our DFT code's match a calculation with all the electrons."}, "notes": ["Sites are numbered by element in the order of the structure's list, and are given only where an element's atoms differ by 0.05 e or more.", "A Bader charge is not an oxidation state: in a salt it's usually smaller, and in an alloy it also counts how the atoms share the space.", "Our own script averages the atoms' charges, and gives any maximum of the density on a bond between two like atoms of a non-metal or metalloid to those atoms.", "Electrons between the atoms, as in an electride, count as an atom's unless the density has a maximum there.", "The remaining notes are on the crystal's structure and ground state.", "r²SCAN can give a metal moments that are too large, or that the real one lacks, and can choose the wrong order."], "caution": "The crystal's structure or ground state is in some doubt; see the notes after the results.", "values": {"mean_charges_e": {"Sr": 1.52, "Cr": 1.52, "N": -1.52}, "charges_of_unlike_sites_e": {"N1": -1.49, "N2": -1.55}, "mean_basin_volumes_Å3": {"Sr": 17.7, "Cr": 8.9, "N": 15.9}}, "structure": {"cell": {"a": 5.626, "b": 11.215, "c": 7.399}, "sites": [["Sr", "8f", 0, 0.1694, 0.0712], ["Cr", "8f", 0, 0.058, 0.6409], ["N", "8e", 0.25, 0.3763, 0.25], ["N", "8f", 0, 0.1072, 0.402]], "relaxed_in": "r²SCAN", "starting_structure": "a guess, made by putting other elements into a structure that a learned potential had relaxed, and scaling its cell"}, "ground_state": {"method": "r²SCAN", "program": "our DFT code", "energy_above_hull_meV_per_atom": 92, "magnetic_order": "antiferromagnetic"}, "notes_on_the_results": {"notes": ["The remaining notes are on the crystal's structure and ground state.", "Another structure of this formula, one from the Materials Project in space group P2_1/c, lies 9 meV per atom below the crystal.", "The ground state's bands, in r²SCAN, touch or overlap only slightly, and that functional can close a real gap."]}, "run_times": {"this_property": ["Our DFT code, r²SCAN single point with Bader charges (32 atoms, 210 k-points, spin-polarised): 2.7 min on 16 vCPUs (AMD EPYC)."]}}